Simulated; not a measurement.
{"formula": "C18H28CoF6O6", "space_group": "P-1", "property": "refractive index and optical absorption", "method": {"name": "r²SCAN+rVV10 by independent particles, moved to HSE06's gap, without excitons, local fields, phonons or spin–orbit coupling", "program": "dft", "known_error": "We have no test on magnets, and in our tests on 54 other crystals with direct gaps over 1.2 eV, it missed the refractive index measured below the gap by 3% on average."}, "notes": ["The onsets share the error of HSE06's gap. In our tests on 44 magnetic insulators of 3d metals, HSE06 missed the measured gap, mostly an edge of absorption, by 0.7 eV on average, and was usually too wide.", "Coordinates of k are in the reciprocal axes of the conventional cell.", "The remaining notes are on the crystal's structure and ground state.", "Without a U, the gap in r²SCAN+rVV10 of a compound with moments on an open d shell can be several times too narrow.", "r²SCAN+rVV10 can choose the wrong magnetic order, or give one to a crystal that really has none."], "caution": "Some of these results are doubtful; see the notes after them.", "values": {"refractive_index_at_long_wavelengths": 1.56, "electronic_permittivity": 2.44, "refractive_index_at_589_nm": 1.58, "refractive_index_at_589_nm_by_polarisation": {"at 38° from a": 1.49, "at 27° from c": 1.6, "at 56° from a": 1.66}, "birefringence_at_long_wavelengths": 0.154, "birefringence_at_589_nm": 0.174, "abbe_number": 39, "onset_of_direct_absorption_at_1_per_μm_eV": 4.3, "onset_above_band_gap_eV": 0.54, "onset_of_direct_absorption_at_10_per_μm_eV": 4.34, "direct_absorption_at_589_nm_per_μm": 0, "efficiency_of_an_ideal_solar_cell_0.5_μm_thick_by_direct_absorption_percent": 0.0}, "structure": {"cell": {"a": 5.316, "b": 8.56, "c": 11.805, "alpha": 78.79, "beta": 81.74, "gamma": 88.29}, "sites": [["Co", "1a", 0, 0, 0], ["H", "2i", 0.0578, 0.4356, 0.6697], ["H", "2i", 0.0341, 0.3104, 0.5685], ["H", "2i", 0.0881, 0.6443, 0.0465], ["H", "2i", 0.142, 0.9896, 0.6309], ["H", "2i", 0.2696, 0.4598, 0.5374], ["H", "2i", 0.2732, 0.6422, 0.9086], ["H", "2i", 0.3446, 0.9047, 0.39], ["H", "2i", 0.3649, 0.7225, 0.4887], ["H", "2i", 0.341, 0.7275, 0.23], ["H", "2i", 0.4036, 0.4057, 0.79], ["H", "2i", 0.3758, 0.557, 0.3392], ["H", "2i", 0.421, 0.6089, 0.0379], ["H", "2i", 0.4109, 0.1283, 0.5202], ["H", "2i", 0.4834, 0.8683, 0.9492], ["C", "2i", 0.0832, 0.1023, 0.2102], ["C", "2i", 0.0909, 0.0037, 0.7201], ["C", "2i", 0.1662, 0.3723, 0.607], ["C", "2i", 0.1859, 0.2319, 0.2639], ["C", "2i", 0.2023, 0.1315, 0.7567], ["C", "2i", 0.2719, 0.6741, 0.9939], ["C", "2i", 0.3575, 0.2569, 0.6655], ["C", "2i", 0.4766, 0.8164, 0.4281], ["C", "2i", 0.4787, 0.6503, 0.2745], ["O", "2i", 0.1715, 0.1513, 0.8605], ["O", "2i", 0.1783, 0.1103, 0.1037], ["O", "2i", 0.3073, 0.8414, 0.9828], ["F", "2i", 0.0751, 0.235, 0.3732], ["F", "2i", 0.1523, 0.3767, 0.1989], ["F", "2i", 0.4377, 0.2138, 0.2674]], "relaxed_in": "r²SCAN+rVV10", "starting_structure": "a measured one from the Crystallography Open Database"}, "ground_state": {"method": "r²SCAN+rVV10", "program": "dft", "energy_above_hull_meV_per_atom": 201, "magnetic_order": "ferromagnetic", "kind_of_order_is_decided_in_this_method": false}, "notes_on_the_results": {"notes": ["Every transition is moved up by 2.06 eV, which makes the least direct gap 3.76 eV, as in HSE06. That is also its band gap.", "The transition across r²SCAN+rVV10's least direct gap, at the zone-boundary point k = (0, 0.5, 0.5), is forbidden or nearly so: its Kane energy 2|p|²/m is under 0.01 eV. The first transition at that point whose mean Kane energy is 1 eV or more lies 1.88 eV higher.", "Direct absorption that is under 1 per μm, but can still matter in a thick piece, begins at the least direct gap of 3.76 eV.", "Some polarisation reaches 1 per μm at 4.29 eV, and each has done so by 5.72 eV. But they don't all reach it at once until 5.99 eV.", "Up to 11 eV, the mean ε₂, smoothed by 0.1 eV, has 5 peaks, of which the lowest in energy and the most prominent are 0.69 at 4.4 eV, 3.1 at 5.7 eV, 0.78 at 7.8 eV and 1.3 at 8.9 eV.", "The shift exceeds the gap that it corrects, so the strength of the absorption near the edge is uncertain. Where that absorption is strong, the index is uncertain too, even at long wavelengths. In a magnet one shift for all transitions is crude, and those within an ion's own shell, which colour many such crystals, are missing.", "The remaining notes are on the crystal's structure and ground state.", "Its volume ends 5% smaller than in the measured structure from which it began. The calculation leaves out thermal and zero-point expansion.", "The magnetic order is undecided, since the lowest states are too close to rank with confidence."]}, "run_times": {"this_property": ["HSE06 single point with band energies (59 atoms, 16 k-points, bands at 6 k-points, spin-polarised): 84 s on 32 vCPUs (Intel Xeon).", "r²SCAN+rVV10 single point with independent-particle optics (59 atoms, 96 k-points, 237 bands, k·p interpolation between the k-points, spin-polarised): 4.1 min on 16 vCPUs (Intel Xeon).", "r²SCAN+rVV10 single point with independent-particle optics (59 atoms, 96 k-points, 1 k-point for the optics, 80 empty bands, spin-polarised): 1.7 min on 16 vCPUs (AMD EPYC).", "Together these used 2.3 vCPU-hours."]}}